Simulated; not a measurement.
{"formula": "ZrSnS3", "space_group": "Pnma", "property": "the optical frequencies, with the atoms that move in each", "method": {"name": "lattice dynamics at Γ, starting from the crystal as relaxed in BEEF-vdW", "program": "VASP 6.6.1", "run_in": "BEEF-vdW", "as_run": ["VASP calculated the vibrations at Γ from displacements in BEEF-vdW, for the relaxed crystal."], "in_general": "The harmonic frequencies at the zone centre of the primitive cell are calculated in the ground state's own method and magnetic order, for a metal or an insulator. They leave out the longitudinal shift, anharmonicity and the rest of the zone, so they can't show that a crystal is stable. Against 15 or more crystals' measurements, r²SCAN's and HSE06's highest frequency was typically 2 or 3% off, more if soft. Our DFT code gives the force constants, or VASP the forces on displaced atoms, from which our own scripts take them. The scripts impose the crystal's symmetry and the acoustic sum rule, and find the modes."}, "notes": ["VASP calculated the vibrations at Γ from displacements in BEEF-vdW, for the relaxed crystal."], "values": {"lowest_optical_vibration_at_Γ_in_cm⁻¹": 23, "highest_vibration_at_Γ_without_the_longitudinal_shift_in_cm⁻¹": 320}, "structure": {"cell": {"a": 9.569, "b": 3.77, "c": 14.355}, "sites": [["Zr", "4c", 0.1564, 0.25, 0.0487], ["Sn", "4c", 0.0559, 0.25, 0.6653], ["S", "4c", 0.0125, 0.25, 0.8957], ["S", "4c", 0.1789, 0.25, 0.4941], ["S", "4c", 0.2649, 0.25, 0.2113]], "relaxed_in": "BEEF-vdW", "starting_structure": "a measured one from the Crystallography Open Database"}, "notes_on_the_results": {"notes": ["Optical vibrations at Γ in cm⁻¹, each with the element that has the largest share of its kinetic energy: 23 (39% Sn), 24 (41% Sn), 29 (83% Sn), 33 (82% Sn), 38 (79% Sn), 45 (46% Sn), 47 (71% Sn), 49 (70% Sn), 56 (55% Zr), 60 (68% Zr), 62 (51% Zr), 64 (47% Zr), 65 (48% Zr), 68 (52% Sn), 70 (80% Zr), 71 (79% Zr), 78 (77% Sn), 116 (45% Sn), 118 (47% Sn), 145 (73% S), 145 (71% S), 149 (47% Zr), 151 (54% Zr), 172 (92% S), 172 (90% S), 191 (86% S), 195 (83% S), 203 (87% S), 209 (89% S), 210 (90% S), 211 (90% S), 212 (90% S), 213 (90% S), 225 (100% S), 225 (99% S), 226 (74% S), 234 (72% S), 235 (99% S), 235 (100% S), 245 (79% S), 247 (81% S), 248 (87% S), 253 (87% S), 255 (99% S), 266 (98% S), 275 (76% S), 276 (81% S), 282 (76% S), 289 (85% S), 294 (60% S), 295 (76% S), 299 (89% S), 311 (97% S), 311 (91% S), 311 (95% S), 318 (76% S), 320 (66% S). In a polar crystal these are the transverse frequencies.", "Each element's frequency in cm⁻¹, if one of its atoms moved in every primitive cell, all in step, with the other atoms held, as a root mean square over sites and directions: Zr 157, Sn 104 and S 230. That leaves out the forces between an atom and its own copies, the nearest 3.8 Å away, so an atom that moved alone could be far faster. The root mean square of all the frequencies at Γ, with the three acoustic ones as zero, is 197 cm⁻¹."]}, "run_times": {"this_calculation": ["VASP, BEEF-vdW forces in one displaced cell for Γ phonons, 40 runs (20 atoms): from 4.3 min (48 k-points) to 36 min (192 k-points) on 16 vCPUs, summing to 10 h."]}}